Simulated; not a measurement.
{"formula": "ScAuGe", "space_group": "Pnma", "property": "electric field gradients and quadrupole couplings", "method": {"name": "r²SCAN", "program": "dft", "known_error": "These runs use's own PAW data, which differ from the ground state's."}, "notes": ["The gradients are for atoms at rest. Vzz is the tensor's principal value of largest size. A coupling is the size of eQVzz/h, for the isotope's tabulated quadrupole moment Q (Stone, IAEA, INDC(NDS)-0833, 2021).", "Spin–orbit coupling is left out, which can move the gradients at and beside Au. In our tests it moved some heavy elements' by next to nothing, and Bi's in Bi₂Se₃ by over half."], "caution": "Some of these results are doubtful; see the notes after them.", "structure": {"cell": {"a": 6.81, "b": 4.095, "c": 7.821}, "sites": [["Sc", "4c", 0.0295, 0.25, 0.1844], ["Au", "4c", 0.1482, 0.25, 0.5613], ["Ge", "4c", 0.2399, 0.25, 0.8783]], "relaxed_in": "r²SCAN", "starting_structure": "a calculated one from the Open Quantum Materials Database"}, "values": {"sites": {"Sc": {"Vzz_1e21_V_per_m2": -1.17, "asymmetry": 0.66, "isotope": "45Sc", "quadrupole_coupling_size_MHz": 6.2, "highest_NQR_line_MHz": 1.27}, "Au": {"Vzz_1e21_V_per_m2": -8.59, "asymmetry": 0.53, "Vzz_axis": "at 29° to its shortest bond (to Ge)", "isotope": "197Au", "quadrupole_coupling_size_MHz": 114, "highest_NQR_line_MHz": 59.4}, "Ge": {"Vzz_1e21_V_per_m2": 8.5, "asymmetry": 0.38, "isotope": "73Ge", "quadrupole_coupling_size_MHz": 40.3, "highest_NQR_line_MHz": 6.63}}}, "ground_state": {"method": "r²SCAN", "program": "dft", "energy_above_hull_meV_per_atom": 27, "magnetic_order": "none"}, "notes_on_the_results": {"notes": ["By Löwdin's projections in the DFT code, Au's d orbitals hold 9.59 electrons, and dxy + dx²−y² − (dxz + dyz)/2 − dz² is +0.05, with z along the axis of Vzz. These counts move charge from anions to cations, so they compare only between sites with like neighbours, and to about 0.03 electron. A positive imbalance makes Vzz more positive, but uneven p orbitals, which aren't counted, often outweigh it.", "The gradient at Au is less sure than the known error says. Those of linear gold(I) were 11 to 38% too small, and those of square-planar gold(III) up to 1.9 mm/s off, most of all where the measured one is near zero.", "At Sc and Ge, a coarser mesh of k-points may change the gradient by up to a quarter, or by 0.04 × 10²¹ V/m² where it is small.", "The remaining notes are on the crystal's structure and ground state.", "The crystal lies 27 meV per atom above another structure of this formula, a measured one (COD 1510169) in space group P6_3mc.", "The ground state's bands, in r²SCAN, touch or overlap only slightly, and that functional can close a real gap."]}, "run_times": {"this_property": ["r²SCAN single point with electric field gradients (12 atoms, 840 k-points): 62 s on 4 vCPUs (Intel Xeon).", "r²SCAN single point with electric field gradients on a coarser k-mesh as a check (12 atoms, 420 k-points): 72 s on 4 vCPUs (Intel Xeon).", "r²SCAN single point (12 atoms, 420 k-points): 24 s on 16 vCPUs (Intel Xeon).", "Together these used 15 vCPU-minutes."]}}